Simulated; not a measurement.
{"reaction": "SiMe3(O2CH) → SiHMe3 + CO2", "what": "β-Hydride elimination from O2CH in (formato)trimethylsilane, in the gas", "ligands": {"Me": "methyl", "O2CH": "formato"}, "about": "Each species is calculated as one uncharged molecule in vacuum, in its lowest form found, whatever its form in a real solid, liquid or vapour. Molecules are chosen to fill series, and some have never been made.", "series": ["β-Hydride elimination from O2CH in MMe3(O2CH), in the gas", "β-Hydride elimination from X in SiMe3X, in the gas", "β-Hydride elimination from O2CH in Si(O2CH)Z3, in the gas"], "method": {"program": "The DFT code, in Gaussian basis sets, with all electrons and scalar relativity (X2C).", "structures": "Shapes, conformers and spins were searched with the learned potential OrbMol-v2. The lowest few of each spin were then relaxed in PBE0-D3(BJ), which also gave the harmonic vibrations. That used x2c-TZVPPall on C and H, and the energies' basis on other atoms.", "energies": "Single points on those structures, each with a search for lower electronic states, in x2c-TZVPPall (quadruple zeta from K on) with added diffuse functions, and with no counterpoise correction. Open shells are unrestricted, and so is a singlet where that lowers it. Each species has the spin that is lowest in ωB97M-V, which is the main method. ωB97M(2) is a double hybrid.", "CCSD(T)": "On restricted Hartree–Fock orbitals, in x2c-TZVPPall, plus MP2's change on going to x2c-QZVPPall with added diffuse functions. Hf to Hg instead have cc-pwCVTZ-PP and cc-pwCVQZ-PP, with core potentials. The valence is correlated, with any shells just under it, and the rest is frozen. It isn't extrapolated to a complete basis.", "thermal_terms": "An ideal gas at 1 bar, of rigid rotors with PBE0-D3(BJ)'s unscaled harmonic vibrations. The entropy of modes under about 100 cm⁻¹ is damped by Grimme's formula. Only one conformer counts, so entropies and free energies of floppy molecules are rough. All the methods share these terms, and the spin–orbit shift.", "charges_and_bond_orders": "Intrinsic charges and spin populations come from the DFT code's own form of intrinsic atomic orbitals, and bond orders are Wiberg–Mayer indices in similar orbitals.", "spin_orbit_coupling": "Only degenerate radicals' first-order lowering is counted, from their PBE0 orbitals, or for a free atom from the DFT code's built-in PBE atom."}, "check_against_measurements": "This kind of step is unchecked, as the check had no such case. On 16 measured enthalpies of reductive elimination (of H2, CH4, SiH4 or a halogen, mostly from groups 13 and 14), ωB97M-V is off by a mean of 11 kJ/mol (3.7%), and passes the marks that were set beforehand.", "check_of_the_search": "Of 139 random reactions that were searched again, with 2.5 times the effort and other random starts, 0 of 263 species and 2 of 32 saddles came out over 4 kJ/mol lower. The largest fall in a barrier was 41 kJ/mol (13%). The reaction enthalpies moved by a mean of 0.1 kJ/mol (0.04%). That leaves out 1 whose repeat hadn't ended.", "products_less_reactants": {"enthalpy_at_298_K_kJ_per_mol": {"ωB97M-V": 87.9, "PBE0-D3(BJ)": 83.3, "r²SCAN-D4": 79.5, "ωB97M(2)": 79.6, "CCSD(T)": 83.6}, "agreement": "The 5 values agree on its sign. They span 8 kJ/mol, or 10% of ωB97M-V's.", "its_parts_kJ_per_mol": {"ωB97M-V electronic energy": 99.1, "spin–orbit shift": 0.0, "PBE0-D3(BJ) zero-point energy": -12.4, "heating to 298 K": 1.2}, "PBE0-D3(BJ)_entropy_at_298_K_J_per_mol_K": 136, "ωB97M-V_Gibbs_energy_at_1_bar_kJ_per_mol": {"298 K": 47, "500 K": 19, "700 K": -9}, "D3(BJ)_dispersion's_part_of_PBE0's_value_kJ_per_mol": 9.5}, "barrier": {"path": "One step, in the reactant's spin, in which a hydrogen moves from the ligand's β carbon to the centre, through a four-membered ring. No other mechanism was searched, and one may be faster.", "search": "It's the lowest found in 16 tries with the learned potential OrbMol-v2, refined in PBE0-D3(BJ). Only the potential's own saddle, which lies close by, was followed downhill to both sides.", "check_against_measurements": "This reaction counts as unchecked, as the check had too few cases like it. A check on 9 measured activation energies (of β-hydride elimination from alkyls of B, Al and Ga, and of the decay of SiH4, Si2H6 and GeH4) missed its marks, as only 5 gave a saddle in PBE0. With ωB97M-V added for such saddles, 9 of the same cases give one, and ωB97M-V is off by a mean of 10 kJ/mol (6.3%), and most on Si2H6, whose saddle lies under its products. Its changes between like molecules are 83% off, and too few are clear for a verdict.", "from_the_separate_reactants_to_the_saddle_without_tunnelling": {"enthalpy_at_298_K_kJ_per_mol": {"ωB97M-V": 234.9, "PBE0-D3(BJ)": 218.9, "r²SCAN-D4": 211.5, "ωB97M(2)": 235.9, "CCSD(T)": 240.7}, "agreement": "The 5 values agree on its sign. They span 29 kJ/mol, or 12% of ωB97M-V's.", "its_parts_kJ_per_mol": {"ωB97M-V electronic energy": 246.4, "spin–orbit shift": 0.0, "PBE0-D3(BJ) zero-point energy": -10.5, "heating to 298 K": -0.9}, "PBE0-D3(BJ)_entropy_at_298_K_J_per_mol_K": -6, "ωB97M-V_Gibbs_energy_at_1_bar_kJ_per_mol": {"298 K": 237, "500 K": 238, "700 K": 240}, "D3(BJ)_dispersion's_part_of_PBE0's_value_kJ_per_mol": -0.4}, "saddle_in_PBE0-D3(BJ)": {"imaginary_wavenumber_cm⁻¹": 436, "breaking": [{"bond": "C–H", "length_Å": 1.324, "order": 0.48}, {"bond": "Si–O", "length_Å": 2.202, "order": 0.18}], "forming": [{"bond": "Si–H", "length_Å": 1.7, "order": 0.34}], "moving_hydrogen's_intrinsic_charge_e": -0.06, "centre's_intrinsic_charge_e": 1.25, "atoms_Å": "Si 0.000 0.000 0.000; C -0.698 -1.545 0.753; H -1.240 -2.125 0.003; H -1.408 -1.279 1.540; H 0.088 -2.177 1.164; C -1.427 1.202 -0.248; H -1.826 1.489 0.731; H -1.107 2.112 -0.759; H -2.240 0.755 -0.823; C 1.358 0.919 0.868; H 0.932 1.528 1.669; H 1.865 1.595 0.176; H 2.100 0.236 1.278; O 1.568 -1.267 -0.886; C 1.128 -0.851 -1.956; O 1.270 -0.916 -3.130; H 0.126 -0.027 -1.695"}}, "rates": {"method": "Transition-state theory for this one path, with no tunnelling or recrossing. It's capped where the step or its reverse would outrun the collisions of hard spheres 5 Å across. It's the forward rate alone, in the high-pressure limit, so a small molecule at a reactor's pressure can be far slower, and a surface far faster. The rates aren't checked against measurements, and an error of 10 kJ/mol changes one 8-fold at 300 °C. The methods share their entropies, whose error can be tenfold too, and isn't in the spread.", "200 °C": {"log10_of_the_rate_per_s": {"ωB97M-V": -13.3, "PBE0-D3(BJ)": -11.5, "r²SCAN-D4": -10.7, "ωB97M(2)": -13.4, "CCSD(T)": -13.9}, "spread_across_methods_in_powers_of_ten": 3.2, "in_ωB97M-V": {"set_by": "the saddle", "ΔH_kJ_per_mol": 234, "log10_of_the_prefactor_of_exp(−ΔH/RT)_per_s": 12.6}}, "300 °C": {"log10_of_the_rate_per_s": {"ωB97M-V": -8.7, "PBE0-D3(BJ)": -7.2, "r²SCAN-D4": -6.5, "ωB97M(2)": -8.8, "CCSD(T)": -9.2}, "spread_across_methods_in_powers_of_ten": 2.7, "in_ωB97M-V": {"set_by": "the saddle", "ΔH_kJ_per_mol": 234, "log10_of_the_prefactor_of_exp(−ΔH/RT)_per_s": 12.6}}, "400 °C": {"log10_of_the_rate_per_s": {"ωB97M-V": -5.4, "PBE0-D3(BJ)": -4.2, "r²SCAN-D4": -3.6, "ωB97M(2)": -5.5, "CCSD(T)": -5.9}, "spread_across_methods_in_powers_of_ten": 2.3, "in_ωB97M-V": {"set_by": "the saddle", "ΔH_kJ_per_mol": 233, "log10_of_the_prefactor_of_exp(−ΔH/RT)_per_s": 12.7}}}, "species": [{"species": "SiMe3(O2CH)", "name": "(formato)trimethylsilane", "formula": "C4H10O2Si", "spin": "singlet", "starts_relaxed": {"by the learned potential": 32, "by DFT, until clearly higher": 2}, "in_PBE0-D3(BJ)": {"bonds_to_the_centre": [{"ligand": "Me", "count": 3, "distances_Å": {"Si–C": 1.858}, "bond_order": 0.89, "relaxed_force_constant_N_per_m": 298, "ligand's_intrinsic_charge_e": -0.29}, {"ligand": "O2CH", "count": 1, "binds": "by 1 of its 2 possible donor atoms", "distances_Å": {"Si–O": [1.715, 2.983]}, "sum_of_those_bonds'_orders": 0.68, "relaxed_force_constant_N_per_m": 318, "ligand's_intrinsic_charge_e": -0.52}], "angles_degrees": {"C–Si–C": [112, 113], "C–Si–O": [102, 109]}, "centre's_charge_e": {"intrinsic": 1.37, "Bader": 2.94}, "dipole_moment_D": 2.1, "highest_filled_level_eV": -8.14, "orbital_gap_eV": 7.88, "zero_point_energy_kJ_per_mol": 355.1, "entropy_at_298_K_J_per_mol_K": 409, "strongest_harmonic_infrared_bands_[cm⁻¹,km/mol]": [[869, 251], [877, 150], [1256, 428], [1277, 97], [1800, 311]], "atoms_Å": "Si 0.000 0.000 0.000; C -0.926 -1.326 0.914; H -1.880 -1.545 0.429; H -1.139 -1.003 1.936; H -0.342 -2.246 0.959; C -1.004 1.556 -0.156; H -1.207 1.982 0.829; H -0.475 2.308 -0.746; H -1.962 1.359 -0.641; C 1.675 0.334 0.732; H 1.572 0.728 1.746; H 2.222 1.072 0.141; H 2.267 -0.581 0.776; O 1.401 -2.326 -1.235; C 0.860 -1.563 -1.987; O 0.191 -0.478 -1.636; H 0.862 -1.690 -3.080"}}, {"species": "SiHMe3", "name": "trimethylsilane", "formula": "C3H10Si", "spin": "singlet", "starts_relaxed": {"by the learned potential": 16, "by DFT, until clearly higher": 1}, "in_PBE0-D3(BJ)": {"bonds_to_the_centre": [{"ligand": "H", "count": 1, "distances_Å": {"Si–H": 1.493}, "bond_order": 0.92, "relaxed_force_constant_N_per_m": 271, "ligand's_intrinsic_charge_e": -0.16}, {"ligand": "Me", "count": 3, "distances_Å": {"Si–C": 1.873}, "bond_order": 0.91, "relaxed_force_constant_N_per_m": 285, "ligand's_intrinsic_charge_e": -0.29}], "angles_degrees": {"C–Si–C": [110], "C–Si–H": [109]}, "centre's_charge_e": {"intrinsic": 1.03, "Bader": 2.81}, "dipole_moment_D": 0.59, "highest_filled_level_eV": -8.54, "orbital_gap_eV": 8.36, "zero_point_energy_kJ_per_mol": 311.5, "entropy_at_298_K_J_per_mol_K": 331, "strongest_harmonic_infrared_bands_[cm⁻¹,km/mol]": [[868, 61], [911, 317], [1273, 77], [2176, 158], [3130, 58]], "atoms_Å": "Si 0.000 0.000 0.000; H -1.474 -0.203 0.126; C 0.868 -1.176 1.171; H 0.572 -0.993 2.206; H 1.953 -1.056 1.107; H 0.632 -2.216 0.934; C 0.400 1.775 0.447; H 0.096 2.003 1.471; H -0.112 2.474 -0.218; H 1.474 1.962 0.366; C 0.504 -0.354 -1.769; H -0.006 0.313 -2.466; H 1.581 -0.216 -1.899; H 0.263 -1.381 -2.051"}}, {"species": "CO2", "name": "carbon dioxide", "formula": "CO2", "smiles": "O=C=O", "spin": "singlet"}], "run_times": ["search over shapes, conformers and spins, with the learned potential OrbMol-v2, 3 runs (3 to 17 atoms): 7 to 64 s each on 4 vCPUs (AMD EPYC).", "PBE0-D3(BJ) relaxations and vibrations, in the DFT code (17 atoms): 86 s on 8 vCPUs (AMD EPYC).", "single points in four functionals, with PBE0's charges and bond orders, in the DFT code, 2 runs (17 atoms): 71 to 93 s each on 8 vCPUs (AMD EPYC, Intel Xeon).", "PBE0-D3(BJ) relaxations and vibrations, in the DFT code, 2 runs (3 to 14 atoms): 23 to 24 s each on 4 vCPUs (AMD EPYC).", "single points in four functionals, with PBE0's charges and bond orders, in the DFT code, 2 runs (3 to 14 atoms): 18 to 48 s each on 4 vCPUs (AMD EPYC).", "CCSD(T) in a triple-zeta basis, and MP2 in a quadruple-zeta one, in the DFT code, 3 runs (14 to 17 atoms): 14 to 221 s each on 16 vCPUs (AMD EPYC, Intel Xeon).", "CCSD(T) in a triple-zeta basis, and MP2 in a quadruple-zeta one, in the DFT code (3 atoms): 6 s on 4 vCPUs (AMD EPYC).", "search for the saddle point, with the learned potential OrbMol-v2 (17 atoms): 259 s on 4 vCPUs (AMD EPYC).", "PBE0-D3(BJ) saddle search and vibrations, in the DFT code (17 atoms): 69 s on 8 vCPUs (AMD EPYC)."]}